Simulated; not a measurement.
{"formula": "LiSrCeCl6", "space_group": "P-31c", "property": "magnetic ground state among collinear orders", "method": {"name": "r²SCAN+U (U = 1 eV on Ce)", "program": "dft", "known_error": "On oxides and halides of Ce and uranium we have tested it on only two measured magnets, which are too few to give its error."}, "notes": ["The moments are spins alone, and a site's is that within a sphere whose radius is about 0.4 of its atom's shortest bond.", "This is the lowest state found from seven collinear starts.", "In our tests on UO₂, CeO₂ and CeF₃, the gap in r²SCAN+U was about 1 to 3 eV too narrow (against the measured gaps in Chen and Kaltsoyannis, J. Phys. Chem. C 126, 11426, 2022; Lukens et al., Chemical Science, 2023; and Itoh et al., Journal of Luminescence, 2009)."], "caution": "Some of these results are doubtful; see the notes after them.", "structure": {"cell": {"a": 6.832, "c": 12.711}, "sites": [["Li", "2c", "1/3", "2/3", 0.25], ["Sr", "2b", 0, 0, 0], ["Ce", "2d", "2/3", "1/3", 0.25], ["Cl", "12i", 0.0186, 0.3587, 0.1315]], "relaxed_in": "r²SCAN+U (U = 1 eV on Ce)", "starting_structure": "a calculated one from the Alexandria database"}, "values": {"magnetic_order": "ferromagnetic", "kind_of_order_is_decided_in_this_method": false, "net_moment_μB_per_formula_unit": 1.0, "magnetisation_T": 0.045, "site_moments_μB": {"Ce": 0.99}}, "ground_state": {"method": "r²SCAN+U", "program": "dft", "energy_above_hull_meV_per_atom": 51}, "notes_on_the_results": {"notes": ["The lowest orders that were compared lie within 1 meV per magnetic atom of each other, so in this method the crystal would order only below about 10 K, if at all, unless other pairs of spins couple more strongly.", "The magnetic order is undecided, since the lowest states are too close to rank with confidence. One of them has opposed spins and no net moment, and the values are for another.", "The electrons with a U may settle in several states, and this is the lowest that a search found in this cell. The moment on Ce is the spin alone, without the orbital moment, which opposes the spin and is usually larger. A run that starts from free atoms' orbitals, with high parallel spins, ends instead in another insulating state. That lies 25 meV per atom above the lowest state that a search of the orbitals finds, with both on a starting guess that a learned potential had relaxed and DFT hadn't."]}}